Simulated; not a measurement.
{"formula": "ScZnAl", "space_group": "P-6m2", "property": "orbital make-up of the electronic states", "method": {"name": "r²SCAN, with Löwdin's projections of the states", "program": "our DFT code", "known_error": "In our tests on 61 crystals, our DFT code and VASP agreed within 0.05 eV on a centre and 1 point on a share nine times in ten, but another choice of orbitals often changes a share by 10 to 60% of itself, and typically moves a centre by 0.1 eV, or by 0.3 for an early metal's d and 0.7 for a metal's p."}, "notes": ["Our DFT code projects the states on free atoms' orbitals, made orthogonal by Löwdin's method, and our own script averages over energy, so counts and shares are approximate.", "A shell's centre is the mean energy of the middle 80% of its filled states, over all its element's atoms, and its marks are the means around their 10% and 90% points. Its count includes its share of the bonds, so a formally empty shell has one too.", "In our tests against measurement (in arXiv:1505.05245 and arXiv:2007.11150), r²SCAN put the d states of Zn and Cd 1.6 to 3.2 eV too high.", "Energies are from the Fermi level, and states are counted down to −17 eV. A shell may have gaps between its marks, so its centre is a mean and needn't be a level. Weight in a distant band can pull a mark far out, and the centre too.", "Densities of states are of both spins, and are converged to about 5%, except beside narrow peaks and in dips. Those at the Fermi level are averaged over about 0.1 eV, so beside a steep edge they take in its tail.", "The rest of the states lies in shells that aren't named, such as most elements' outer s, or in no orbital, as between the atoms. Most metals' empty p shells aren't projected on, so their neighbours' counts and shares take in part of that weight.", "The d shell of Sc is wide enough to take in part of the neighbours' states, so its weight in the filled states and at the Fermi level can be too high."], "structure": {"cell": {"a": 4.358, "c": 3.221}, "sites": [["Sc", "1a", 0, 0, 0], ["Zn", "1d", "1/3", "2/3", 0.5], ["Al", "1f", "2/3", "1/3", 0.5]], "relaxed_in": "r²SCAN", "starting_structure": "a calculated one from the Open Quantum Materials Database"}, "values": {"filled_shells": {"Sc 3d": {"electrons_per_atom": 2.1, "centre_eV": -1.59, "lower_mark_eV": -5.1, "upper_mark_eV": -0.1}, "Zn 3d": {"electrons_per_atom": 9.9, "centre_eV": -7.48, "lower_mark_eV": -7.7, "upper_mark_eV": -7.3}, "Al 3p": {"electrons_per_atom": 2.9, "centre_eV": -2.64, "lower_mark_eV": -6.4, "upper_mark_eV": -0.8}}, "states_at_the_fermi_level_per_eV_per_atom": 0.62, "mean_states_per_eV_per_atom_in_ranges_from_the_fermi_level": {"−1.5 to 0 eV": 0.56, "−0.3 to 0 eV": 0.65, "0 to 0.3 eV": 0.48, "0 to 1.5 eV": 0.4}, "shares_at_the_fermi_level_percent": {"Sc 3d": 69, "Al 3p": 13, "Zn 3d": 1, "the rest": 17}, "states_at_the_fermi_level_per_eV_per_atom_of_its_element": {"Sc 3d": 1.28, "Zn 3d": 0.018, "Al 3p": 0.24}}, "ground_state": {"method": "r²SCAN", "program": "our DFT code", "energy_above_hull_meV_per_atom": 0, "magnetic_order": "none"}, "notes_on_the_results": {"notes": ["Within 1.5 eV of the Fermi level the density of states, per eV and atom and averaged over about 0.1 eV, is highest (0.80) at the lower end of that range. Within 1.5 eV of the Fermi level it is lowest (0.33) at +1.05 eV."]}, "run_times": {"this_property": ["Our DFT code, r²SCAN single point with density of states (3 atoms, 1,100 k-points, 5,780-point k-mesh for the density of states): 16 s on 4 vCPUs (AMD EPYC)."]}}